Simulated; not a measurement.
{"formula": "KCdIrCl6", "space_group": "P312", "property": "refractive index and optical absorption", "method": {"name": "r²SCAN+rVV10 by independent particles, moved to HSE06's gap, without excitons, local fields, phonons or spin–orbit coupling", "program": "dft", "known_error": "In our tests on 54 crystals with direct gaps over 1.2 eV, it missed the refractive index measured below the gap by 3% on average, while Abbe numbers were about a quarter too high, and absorption near the edge was often only half the measured."}, "notes": ["If p, d or f levels of Ir form a band edge, spin–orbit coupling mixes them, which can brighten a weak or forbidden transition, though not one that parity forbids.", "If this gap lies between the filled and the empty d levels of Ir, excitations within that shell can absorb light far below it.", "The onsets share the error of HSE06's gap. We have no test on such crystals, and in our tests on nine compounds of Pd, Pt or Ir without moments, none an oxide, fluoride or chloride, HSE06 missed the measured gap by 0.3 eV on average, either way.", "The remaining notes are on the crystal's structure and ground state.", "In our tests on compounds of Rh, Ir, Pd, Pt or Au with oxygen or a halogen, the gap in r²SCAN+rVV10 was typically 30 to 50% narrower than HSE06's, which may itself be too wide.", "With spin–orbit coupling a gap in r²SCAN+rVV10 is usually too narrow, so it needn't be nearer the real one than the gap without."], "caution": "Some of these results are doubtful; see the notes after them.", "values": {"refractive_index_at_long_wavelengths": 1.82, "electronic_permittivity": 3.31, "refractive_index_at_589_nm": 1.86, "refractive_index_at_589_nm_by_polarisation": {"across c": 1.87, "along c": 1.82}, "birefringence_at_long_wavelengths": 0.046, "birefringence_at_589_nm": 0.054, "abbe_number": 30, "onset_of_direct_absorption_at_1_per_μm_eV": 3.92, "onset_above_band_gap_eV": 0.15, "onset_of_direct_absorption_at_10_per_μm_eV": 5.49, "direct_absorption_at_589_nm_per_μm": 0, "efficiency_of_an_ideal_solar_cell_0.5_μm_thick_by_direct_absorption_percent": 0.1}, "structure": {"cell": {"a": 6.499, "c": 6.654}, "sites": [["K", "1a", 0, 0, 0], ["Cd", "1d", "1/3", "2/3", 0.5], ["Ir", "1f", "2/3", "1/3", 0.5], ["Cl", "6l", 0.3794, 0.0325, 0.7057]], "relaxed_in": "r²SCAN+rVV10", "starting_structure": "a calculated one from the Alexandria database"}, "ground_state": {"method": "r²SCAN+rVV10", "program": "dft", "energy_above_hull_meV_per_atom": 29, "magnetic_order": "none"}, "notes_on_the_results": {"notes": ["Every transition is moved up by 1.22 eV, which makes the least direct gap 3.80 eV, as in HSE06. The band gap in HSE06 is 3.77 eV, and without phonons nothing is absorbed between the two.", "The transition across r²SCAN+rVV10's least direct gap, at L, is forbidden or nearly so: its Kane energy 2|p|²/m is under 0.01 eV. The first transition at that point whose mean Kane energy is 1 eV or more lies 2.64 eV higher.", "The polarisations' onsets lie close together: their spread, from where one reaches 1 per μm to where all do, is 0.02 eV.", "Up to 11 eV, the mean ε₂, smoothed by 0.1 eV, has 5 peaks, of which the lowest in energy and the most prominent are 0.52 at 4.1 eV, 3.8 at 6.4 eV, 7.4 at 7.5 eV and 3.3 at 9.9 eV.", "Spin–orbit coupling, which is left out, narrows the least direct gap by 0.18 eV, and may move the onsets by as much."]}, "run_times": {"this_property": ["HSE06 single point with band energies (9 atoms, 4×4×4 k-mesh, bands at 2 k-points): 30 s on 16 vCPUs (AMD EPYC).", "r²SCAN+rVV10 single point with independent-particle optics (9 atoms, 81 k-points, 93 bands, k·p interpolation between the k-points): 24 s on 4 vCPUs (AMD EPYC).", "r²SCAN+rVV10 single point with independent-particle optics (9 atoms, 81 k-points, 1 k-point for the optics, 25 empty bands): 17 s on 4 vCPUs (AMD EPYC).", "Together these used 11 vCPU-minutes."]}}